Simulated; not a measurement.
{"formula": "Cr(SO4)2", "space_group": "P1", "property": "relaxed structure and formation energy", "method": {"name": "r²SCAN+U (U = 1 eV on Cr)", "program": "dft", "known_error": "On oxides and halides with a U in our tests, it missed measured formation enthalpies by 0.03 eV per atom and volumes by 1% on average. Its competing phases and elements may have used any of our builds. Put on one zero, their energies agreed within 0.13 meV per atom in nine of ten, but about one magnetic run in fifty ended in another state."}, "notes": ["The hull is built from a list of measured and predicted phases of these elements, in the same method. Most of those were relaxed by a learned potential and then loosely by DFT, which in a few left the potential's cell as it was.", "The energies of the metals with a U, and of O₂, F₂ and Cl₂, each have a shift that is fitted to measured formation enthalpies.", "A label such as Cr1 counts that element's sites, in the structure's order.", "The formation energy is relative to Cr's fitted energy, orthorhombic S₈ and O₂'s fitted energy.", "In our tests on oxides, the gap in r²SCAN with a U missed measured ones by 0.5 eV on average, and was about as often too wide as too narrow.", "r²SCAN+U can choose the wrong magnetic order, or give one to a crystal that really has none.", "With a U, an order of the d orbitals can distort a crystal far more than it really does."], "caution": "Some of these results are doubtful; see the notes after them.", "structure": {"cell": {"a": 8.047, "b": 8.139, "c": 8.737, "alpha": 91.03, "beta": 116.88, "gamma": 119.6}, "sites": [["Cr", "1a", 0, 0, 0], ["Cr", "1a", 0.01, 0.5042, 0.5197], ["Cr", "1a", 0.4212, 0.6998, 0.1294], ["S", "1a", 0.1999, 0.316, 0.8196], ["S", "1a", 0.2258, 0.4033, 0.3225], ["S", "1a", 0.4956, 0.8779, 0.8278], ["S", "1a", 0.4989, 0.0959, 0.3106], ["S", "1a", 0.9229, 0.811, 0.3213], ["S", "1a", 0.9315, 0.6092, 0.8175], ["O", "1a", 0.027, 0.3391, 0.6757], ["O", "1a", 0.0638, 0.986, 0.4722], ["O", "1a", 0.0709, 0.2343, 0.1529], ["O", "1a", 0.077, 0.1112, 0.8253], ["O", "1a", 0.0776, 0.3789, 0.3912], ["O", "1a", 0.1637, 0.7019, 0.9792], ["O", "1a", 0.2755, 0.4397, 1], ["O", "1a", 0.2887, 0.5919, 0.2707], ["O", "1a", 0.3114, 0.0738, 0.1416], ["O", "1a", 0.3254, 0.7108, 0.6526], ["O", "1a", 0.3876, 0.374, 0.8034], ["O", "1a", 0.4196, 0.4097, 0.451], ["O", "1a", 0.4338, 0.0096, 0.8463], ["O", "1a", 0.4518, 0.0471, 0.4481], ["O", "1a", 0.5222, 0.7764, 0.973], ["O", "1a", 0.5636, 0.9669, 0.2595], ["O", "1a", 0.6818, 0.7102, 0.2812], ["O", "1a", 0.6936, 0.3038, 0.3624], ["O", "1a", 0.7128, 0.9704, 0.8389], ["O", "1a", 0.7799, 0.408, 0.7947], ["O", "1a", 0.8634, 0.7428, 0.8358], ["O", "1a", 0.9203, 0.8439, 0.1555], ["O", "1a", 0.9639, 0.6362, 0.6574], ["O", "1a", 0.9696, 0.6557, 0.3502]], "relaxed_in": "r²SCAN+U (U = 1 eV on Cr)", "before_relaxation": {"source": "a calculated one from the Materials Project", "space_group": "R3", "cell": {"a": 8.354, "c": 22.427}, "sites": [["Cr", "3a", 0, 0, 0], ["Cr", "3a", 0, 0, 0.2047], ["Cr", "3a", 0, 0, 0.4943], ["S", "9b", 0.0052, 0.2871, 0.0991], ["S", "9b", 0.0472, 0.6705, 0.2667], ["O", "9b", 0.0109, 0.2015, 0.1582], ["O", "9b", 0.0119, 0.8031, 0.5421], ["O", "9b", 0.0202, 0.1988, 0.439], ["O", "9b", 0.0854, 0.2235, 0.0509], ["O", "9b", 0.0904, 0.5171, 0.4217], ["O", "9b", 0.1631, 0.701, 0.9249], ["O", "9b", 0.1845, 0.7423, 0.6137], ["O", "9b", 0.1836, 0.7514, 0.3144]]}}, "values": {"formation_energy_eV_per_atom": -1.53, "energy_above_hull_meV_per_atom": 79, "band_gap_eV": 0.14, "gap_is_direct": false, "least_direct_gap_eV": 0.15, "density_g_per_cm3": 2.88, "volume_Å3_per_atom": 12.78, "magnetic_order": "ferromagnetic", "kind_of_order_is_decided_in_this_method": true, "net_moment_μB_per_formula_unit": 2.0, "dimensions_of_bonding": 3, "is_polar": true, "nearest_neighbours_Å": {"S–O": 1.42, "Cr–O": 1.84}, "neighbours": {"Cr1": "6 O (2 at 1.96, 3 at 1.97 and 1 at 1.98 Å) [CrO₆ octahedron, angles 84 to 101°]", "Cr2": "6 O at 1.87 to 1.96 Å [CrO₆ octahedron, angles 86 to 96°]", "Cr3": "6 O at 1.84 to 1.93 Å [CrO₆ octahedron, angles 86 to 94°]", "S1, S2, S3, S4, S5 and S6": "4 O at 1.42 to 1.54 Å", "O1, O3, O4, O5, O6, O7, O8, O9, O10, O15, O16, O17, O18, O19, O21, O22, O23 and O24": "1 S at 1.47 to 1.54 Å and 1 Cr at 1.84 to 1.98 Å (S–O–Cr 132 to 157°)", "O2, O11, O12, O13, O14 and O20": "1 S at 1.42 to 1.43 Å"}, "lowest_mixture_of_other_formulas": [{"formula": "Cr2(SO4)3", "space_group": "R-3", "share_of_atoms": 0.773, "formation_energy_eV_per_atom": -1.794}, {"formula": "SO3", "space_group": "P2_1/c", "share_of_atoms": 0.182, "formation_energy_eV_per_atom": -1.228, "structure_is_from": "the Materials Project"}, {"formula": "O2", "share_of_atoms": 0.045}], "energy_above_that_mixture_meV_per_atom": 79}, "notes_on_the_results": {"notes": ["DFT reaches this structure both by itself and after a learned potential has taken the relaxation's first steps. No distortion of lower symmetry was looked for, except any that an order of spins or orbitals brings, so the crystal may be unstable against one.", "The crystal's relaxation began in space group R3 with 33 atoms in the primitive cell, and didn't keep that symmetry.", "Through its 6 O, each Cr shares corners with 6 S. Through its 4 O, each S shares corners with 3 Cr.", "No other structure of this formula was found to lie lower.", "The starting structure's symmetry leaves electrons in a partly filled degenerate level, so strains that split it were tried too, and led to this state.", "Occupations of the d shells' natural orbitals, out of 1 for each spin, with U = 1 eV on Cr: Cr2, majority 0.96, 0.95, 0.59, 0.36, 0.32 and minority 0.28, 0.26, 0.15, 0.12, 0.11; Cr3, majority 0.96, 0.72, 0.67, 0.37, 0.36 and minority 0.31, 0.30, 0.18, 0.17, 0.14; Cr1, majority 0.96, 0.95, 0.94, 0.28 × 2 and minority 0.22 × 2, 0.09 × 3.", "The electrons with a U may settle in several states, and this is the lowest that a search found in this cell. The orbitals with a U have less symmetry than the starting structure, and the atoms were free to follow.", "The band gap is indirect, from the zone-boundary point k = (0, 0.5, 0) to the zone-boundary point k = (0, 0, 0.5). Both edges of the gap belong to the majority spin. The least direct gap within one spin lies at the zone-boundary point k = (0, 0, 0.5). Here k is in the reciprocal axes of the conventional cell."]}, "run_times": {"relaxation_and_ground_state": ["The learned potential PET-OMat, first guess at the structure, which DFT may not use (33 atoms): 10 s on 4 vCPUs (AMD EPYC).", "r²SCAN+U single point, 110 runs: from 12 s (33 atoms, 25 k-points, spin-polarised) to 3.4 min (66 atoms, 60 k-points, spin-polarised) on 16 vCPUs, summing to 83 min.", "r²SCAN+U search for the lowest filling of the orbitals, 4 runs (33 atoms, spin-polarised, light settings): from 38 s to 7.5 min (both of those: 8 k-points) on 4 vCPUs (AMD EPYC), summing to 9.8 min.", "r²SCAN+U relaxation, 15 runs (spin-polarised): from 46 s (33 atoms, 50 k-points, 9 steps) to 9.1 min (66 atoms, 60 k-points, 18 steps) on 16 vCPUs, summing to 59 min.", "r²SCAN+U single point, 3 runs (33 atoms, 4×4×4 k-mesh, light settings): from 36 s (spin-polarised) to 2.0 min on 16 vCPUs (AMD EPYC), summing to 3.5 min.", "r²SCAN+U single point with band energies, 2 runs (33 atoms, 120 k-points, spin-polarised): 81 s (bands at 29 k-points) and 4.2 min (bands at 198 k-points) on 16 vCPUs (AMD EPYC).", "Together these used 41 vCPU-hours."]}}